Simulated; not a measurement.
{"formula": "Li2AcBS4", "space_group": "I-42m", "property": "spin–orbit splittings at the band edges", "method": {"name": "r²SCAN with spin–orbit coupling", "program": "dft", "known_error": "In our tests on 11 semiconductors with no atom heavier than tellurium, r²SCAN's split-off energies were typically 5% under the measured ones (in Carrier and Wei, arXiv:cond-mat/0403409), while its gaps are usually too narrow, and its spin splittings have had only one test against measurement (Sakano et al., arXiv:1205.3005)."}, "notes": ["The bands, and so the gap, were made self-consistent with spin–orbit coupling, with no atom moved.", "Coordinates of k are in the reciprocal axes of the conventional cell.", "The remaining notes are on the crystal's structure and ground state.", "The gap in r²SCAN is typically 20 to 30% too narrow, by our tests."], "structure": {"cell": {"a": 6.359, "c": 7.511}, "sites": [["Li", "4d", 0, 0.5, 0.25], ["Ac", "2a", 0, 0, 0], ["B", "2b", 0, 0, 0.5], ["S", "8i", 0.1787, 0.1787, 0.3534]], "relaxed_in": "r²SCAN", "starting_structure": "a calculated one from the Alexandria database"}, "values": {"r²SCAN_gap_without_the_coupling_eV": 2.28, "r²SCAN_gap_with_the_coupling_eV": 2.29, "valence_top_at": "zone-boundary point k = (0, 0, 1)", "conduction_bottom_at": "zone-boundary point k = (0, 0, 1)", "valence_spin_splitting_meV": 0, "valence_spin_splitting_coefficient_α_eV_Å": "under 0.05", "conduction_spin_splitting_meV": 1, "conduction_spin_splitting_coefficient_α_eV_Å": 0.06}, "ground_state": {"method": "r²SCAN", "program": "dft", "energy_above_hull_meV_per_atom": 27, "magnetic_order": "none"}, "notes_on_the_results": {"notes": ["Without the coupling, neither edge is a threefold level that lies clear of the other bands, so no split-off energy is given.", "Spins at the valence edge: the band's two branches lie within 1 meV of each other. Near the zone-boundary point k = (0, 0, 1) they have no splitting that is linear in k, or one with a coefficient under 0.05 eV Å. The fit gives about 0.015, which is too small to be resolved here.", "Spins at the conduction edge: the band's two branches lie within 1 meV of each other. Near the zone-boundary point k = (0, 0, 1) they part by 2αk, with a linear coefficient α of 0.06 eV Å across [0 0 1] and next to nothing along it. The spins turn the opposite way to k as k goes round the point, in Dresselhaus's pattern. Their component along any one axis makes up at most 50% of their squared length, with each direction of k weighted by its splitting squared. Rashba's pattern makes up 0% of the spins' squared length, with the same weights."]}, "run_times": {"this_property": ["r²SCAN+SOC single point with band energies (8 atoms, 75 k-points, with a search for the band edges over many further k-points): 26 s on 16 vCPUs (Intel Xeon)."]}}